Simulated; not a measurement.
{"material": "amorphous Si₆₇C₂₂N₁₁ at 2.581 g/cm³", "family": "covalent amorphous films", "design": {"base": "Si", "second": "C", "second_percent": 22, "third": "N", "third_percent": 11, "fourth": null, "fourth_percent": 0, "packing": 102}, "nominal_atomic_percent": {"C": 22.0, "N": 11.0, "Si": 67.0}, "method": "One cell of this glass, which learned potentials quenched from the melt and DFT then relaxed. One cell's values scatter about the glass's. Springs hindered gas molecules from forming while it was hot, and where there is Si they also hinder any O from bonding to C or H. The density is an input. So fast a quench leaves far more dangling bonds than a real film has, and the composition may really crystallise or unmix. VASP then calculated the cells in r²SCAN+rVV10 at one k-point, without spin. A cell counts as relaxed if no force is over 0.15 eV/Å. A learned potential proposes how the ions follow a strain or a field, and directions in which it slides are pinned. That can leave one cell's modulus a fifth too high. The moduli are Voigt's averages, an upper bound. Neighbours are counted within 0.4 Å of the sum of their covalent radii but not across four-membered rings, and their means are over the atoms other than hydrogen. The mean bond length averages each kind of bond's median, and leaves out bonds to hydrogen. The formation energy is from the elements' crystals and molecules, whose runs had their own cutoff and k-meshes, with no correction. The electrons' responses are plain r²SCAN's. The spectrum is of independent electrons on a finer mesh, with the empty bands raised by HSE06's shift. The index is at 633 nm, from ε∞ in a finite field, with that spectrum's dispersion. A defect's absorption can pull a cell's index below √ε∞.", "check_against_measurements": {"summary": "Against measurements on deposited films, at their measured densities, this method's mean error, and its root-mean-square error in a change, were: Young's modulus 15% high and 31% (9 cases, and 4 with no value); index 31% high and 76% (10 cases, and 7 with no value); dielectric constant κ 4% low and 23% (13 cases, and 1 with no value). Over amorphous materials of all sorts, they were 1% high and 2% for 50 bond lengths, and 1% high and 13% for 53 coordination numbers. The index did no better than predicting no change. No formation energy or thermal conductivity was compared.", "properties": {"Young's modulus": {"bar": "missed, with an error in a change of 31%, against a bar of 22% and 143% for predicting no change", "least_change_taken_as_resolved": "37%"}, "dielectric constant κ": {"bar": "missed, with an error in a change of 23%, against a bar of 15% and 40% for predicting no change", "least_change_taken_as_resolved": "27%"}, "mean bond length": {"bar": "missed, with an error in a change of 2.7% among films, against a bar of 2% and 22% for predicting no change", "least_change_taken_as_resolved": "4%"}, "mean coordination number": {"bar": "missed, with an error in a change of 13% (15% among films), against a bar of 10% and 69% for predicting no change", "least_change_taken_as_resolved": "17%"}}, "failed": {"refractive index": "an error in a change of 76%, against a bar of 3.5% and 18% for predicting no change"}}, "atoms_in_the_cell": {"C": 22, "N": 10, "Si": 66}, "density_g_per_cm3": 2.581, "youngs_modulus_gpa": 180.231, "mean_coordination": 3.857, "mean_bond_length_angstrom": 2.077, "formation_energy_ev_per_atom": 0.033, "pressure_gpa": -5.551, "bulk_modulus_gpa": 94.678, "shear_modulus_gpa": 76.193, "hse06_gap_between_levels_at_gamma_ev": 0.679, "failures": ["It gave no response to a field. The electrons didn't reach self-consistency."], "structure_from_the_learned_potential": {"cubic_cell_side_angstrom": 11.325, "positions_angstrom": {"C": [[7.991, 8.1, 3.73], [6.919, 9.691, 10.951], [0.274, 5.704, 1.048], [9.529, 7.928, 6.745], [6.456, 7.628, 6.313], [10.626, 10.808, 7.196], [6.647, 10.453, 4.815], [10.026, 9.996, 4.531], [7.847, 7.306, 9.263], [1.542, 8.647, 11.123], [8.276, 1.088, 6.379], [9.001, 3.979, 5.495], [7.436, 9.998, 7.89], [3.869, 9.363, 5.575], [7.131, 1.91, 3.448], [10.826, 6.67, 9.498], [10.245, 1.71, 4.598], [9.458, 8.062, 0.869], [10.984, 7.2, 3.688], [5.122, 0.598, 7.033], [9.843, 9.402, 9.644], [8.397, 10.775, 2.168]], "N": [[7.283, 1.244, 0.535], [9.087, 5.607, 2.807], [1.244, 9.267, 8.581], [11.301, 3.917, 3.584], [5.478, 10.988, 2.076], [9.711, 2.237, 1.724], [0.995, 8.781, 5.889], [4.202, 0.777, 4.416], [2.141, 0.06, 6.739], [8.762, 5.423, 0.061]], "Si": [[9.332, 7.444, 2.672], [9.945, 9.967, 1.322], [10.354, 2.22, 0.057], [6.605, 8.271, 8.062], [6.352, 3.477, 2.646], [4.95, 0.841, 9.008], [6.358, 4.175, 7.598], [7.879, 5.091, 1.561], [8.279, 1.335, 2.06], [8.68, 4.324, 7.332], [3.747, 11.142, 5.96], [1.296, 8.105, 3.139], [8.37, 1.307, 10.228], [8.461, 8.605, 10.618], [6.903, 10.869, 9.464], [9.326, 9.572, 7.821], [10.963, 5.452, 2.869], [8.335, 5.361, 4.52], [4.806, 2.462, 7.171], [2.134, 10.508, 0.582], [5.343, 8.629, 11.24], [3.918, 4.592, 10.162], [10.2, 6.442, 0.011], [10.827, 0.812, 8.499], [6.07, 5.251, 4.144], [2.725, 2.825, 11.188], [0.82, 5.295, 9.127], [10.194, 11.091, 10.531], [8.401, 2.248, 4.932], [5.745, 0.376, 3.707], [8.907, 2.046, 7.951], [6.898, 10.828, 1.078], [10.967, 2.256, 2.968], [4.444, 8.062, 9.141], [9.37, 6.638, 8.22], [8.142, 7.399, 5.54], [4.071, 3.261, 1.82], [2.593, 9.354, 9.653], [2.516, 8.212, 5.199], [1.68, 1.357, 7.932], [5.932, 6.69, 1.107], [3.127, 2.003, 3.76], [1.752, 7.118, 1.048], [3.245, 6.001, 6.236], [9.932, 0.196, 5.638], [8.248, 9.915, 3.839], [6.154, 4.116, 9.905], [0.097, 10.192, 3.136], [3.026, 6.098, 8.614], [5.786, 2.208, 11.251], [0.661, 4.102, 11.237], [6.841, 11.229, 6.541], [10.737, 8.354, 5.301], [5.532, 8.876, 5.101], [10.775, 3.416, 5.24], [1.058, 3.554, 7.098], [2.788, 0.714, 9.954], [7.342, 5.98, 10.473], [3.05, 3.607, 5.82], [1.005, 10.052, 7.053], [1.389, 0.772, 2.49], [0.16, 8.485, 9.716], [5.54, 5.965, 6.304], [6.222, 7.481, 3.298], [3.794, 5.624, 0.98], [4.172, 9.823, 1.595]]}}, "structure_relaxed_by_dft": {"cubic_cell_side_angstrom": 11.325, "positions_angstrom": {"C": [[8.012, 8.138, 3.714], [6.919, 9.678, 10.942], [0.292, 5.719, 1.063], [9.531, 7.942, 6.726], [6.444, 7.621, 6.293], [10.63, 10.828, 7.197], [6.663, 10.465, 4.815], [10.042, 10.046, 4.501], [7.838, 7.283, 9.258], [1.584, 8.544, 11.039], [8.28, 1.102, 6.421], [8.982, 4.007, 5.511], [7.432, 9.982, 7.88], [3.868, 9.372, 5.55], [7.111, 1.902, 3.469], [10.828, 6.626, 9.488], [10.254, 1.763, 4.654], [9.466, 8.078, 0.854], [10.993, 7.259, 3.663], [5.128, 0.595, 7.054], [9.869, 9.357, 9.617], [8.412, 10.81, 2.148]], "N": [[7.288, 1.264, 0.491], [9.083, 5.631, 2.806], [1.236, 9.202, 8.519], [11.29, 3.997, 3.656], [5.488, 10.956, 2.073], [9.664, 2.34, 1.8], [0.995, 8.834, 5.84], [4.207, 0.791, 4.433], [2.156, 0.07, 6.761], [8.762, 5.422, 0.065]], "Si": [[9.339, 7.475, 2.662], [9.95, 10.009, 1.296], [10.501, 2.192, 0.204], [6.596, 8.258, 8.051], [6.362, 3.498, 2.692], [4.923, 0.745, 9.044], [6.322, 4.202, 7.61], [7.907, 5.05, 1.562], [8.261, 1.369, 2.061], [8.638, 4.334, 7.35], [3.748, 11.146, 5.963], [1.309, 8.17, 3.093], [8.431, 1.207, 10.211], [8.466, 8.598, 10.589], [6.914, 10.872, 9.458], [9.337, 9.572, 7.813], [10.98, 5.501, 2.883], [8.328, 5.378, 4.521], [4.752, 2.445, 7.22], [2.058, 10.388, 0.487], [5.333, 8.625, 11.224], [3.833, 4.476, 10.186], [10.21, 6.443, 0.016], [10.854, 0.826, 8.516], [6.069, 5.295, 4.128], [2.633, 2.697, 0.011], [0.822, 5.245, 9.158], [10.252, 11.048, 10.498], [8.407, 2.258, 4.967], [5.754, 0.38, 3.706], [8.937, 2.072, 8.014], [6.914, 10.833, 1.065], [10.949, 2.335, 3.03], [4.455, 7.972, 9.146], [9.371, 6.637, 8.217], [8.142, 7.426, 5.525], [4.085, 3.279, 1.832], [2.606, 9.302, 9.571], [2.504, 8.233, 5.17], [1.75, 1.345, 7.991], [5.933, 6.666, 1.112], [3.139, 2.028, 3.773], [1.773, 7.096, 1.027], [3.198, 6.01, 6.203], [9.943, 0.228, 5.654], [8.255, 9.957, 3.821], [6.103, 4.099, 9.92], [0.124, 10.297, 3.087], [3.026, 6.026, 8.605], [5.744, 2.127, 11.186], [0.67, 4.107, 11.297], [6.855, 11.233, 6.544], [10.739, 8.404, 5.269], [5.54, 8.894, 5.092], [10.768, 3.469, 5.296], [1.04, 3.522, 7.158], [2.787, 0.544, 10.012], [7.327, 5.96, 10.475], [3.007, 3.599, 5.835], [0.999, 10.067, 7.043], [1.349, 0.968, 2.333], [0.175, 8.423, 9.666], [5.501, 5.97, 6.282], [6.245, 7.518, 3.267], [3.799, 5.605, 0.984], [4.149, 9.817, 1.573]]}}, "run_times": ["melt and quenches on learned NEPs in LAMMPS, and an anneal on PET-MAD-S 1.6, 6 runs (98 to 102 atoms): 4,020 to 4,595 s each on 4 vCPUs (AMD EPYC).", "r²SCAN+rVV10 relaxation in VASP, 6 runs (98 to 102 atoms): 356 to 1,015 s each on 16 vCPUs (AMD EPYC, Intel Xeon).", "r²SCAN response to a field in VASP, with no result, 2 runs: 66 to 5,238 s each on 16 vCPUs (AMD EPYC, Intel Xeon).", "r²SCAN+rVV10 elastic constants in VASP, 6 runs (98 to 102 atoms): 555 to 1,325 s each on 16 vCPUs (AMD EPYC, Intel Xeon).", "HSE06 levels in VASP, 4 runs (98 to 102 atoms): 98 to 153 s each on 16 vCPUs (AMD EPYC).", "r²SCAN optical spectrum in VASP, 4 runs (98 to 102 atoms): 437 to 656 s each on 16 vCPUs (AMD EPYC, Intel Xeon).", "r²SCAN response to a field in VASP, 2 runs (102 atoms): 1,571 to 1,636 s each on 16 vCPUs (AMD EPYC).", "r²SCAN+rVV10 force constants in VASP, 2 runs (102 atoms): 343 to 433 s each on 16 vCPUs (Intel Xeon)."]}